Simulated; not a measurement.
{"formula": "MgZnSeS", "space_group": "R3m", "property": "orbital make-up of the electronic states", "method": {"name": "r²SCAN, with Löwdin's projections of the states", "program": "our DFT code", "known_error": "In our tests on 61 crystals, our DFT code and VASP agreed within 0.05 eV on a centre and 1 point on a share nine times in ten, but another choice of orbitals often changes a share by 10 to 60% of itself, and typically moves a centre by 0.1 eV, or by 0.3 for an early metal's d and 0.7 for a metal's p."}, "notes": ["Our DFT code projects the states on free atoms' orbitals, made orthogonal by Löwdin's method, and our own script averages over energy, so counts and shares are approximate.", "A shell's centre is the mean energy of the middle 80% of its filled states, over all its element's atoms, and its marks are the means around their 10% and 90% points. Its count includes its share of the bonds, so a formally empty shell has one too.", "In our tests against measurement (in arXiv:1505.05245 and arXiv:2007.11150), r²SCAN put the d states of Zn and Cd 1.6 to 3.2 eV too high.", "Energies are from the valence-band top, and states are counted down to −17 eV. A shell may have gaps between its marks, so its centre is a mean and needn't be a level. Weight in a distant band can pull a mark far out, and the centre too.", "The shares of the highest filled and the lowest empty state are means over any states that are degenerate with them. Those within 0.3 eV can differ, since a flatter band nearby can outweigh that state.", "These states are calculated without spin–orbit coupling, which would split Se 4p.", "The remaining notes are on the crystal's structure and ground state.", "The gap in r²SCAN is typically 20 to 30% too narrow, by our tests."], "caution": "Some of these results are doubtful; see the notes after them.", "values": {"filled_shells": {"Zn 3d": {"electrons_per_atom": 10.0, "centre_eV": -6.06, "lower_mark_eV": -6.2, "upper_mark_eV": -5.6}, "Se 4p": {"electrons_per_atom": 5.2, "centre_eV": -2.02, "lower_mark_eV": -4.7, "upper_mark_eV": -0.6}, "S 3p": {"electrons_per_atom": 5.4, "centre_eV": -2.35, "lower_mark_eV": -4.0, "upper_mark_eV": -1.1}}, "shares_within_0.3_eV_of_the_valence_band_top_percent": {"Se 4p": 84, "S 3p": 7, "Zn 3d": 6, "the rest": 3}, "shares_within_0.3_eV_of_the_conduction_band_bottom_percent": {"Se 4p": 6, "S 3p": 2, "the rest": 92}, "shares_of_the_highest_filled_state_percent": {"Se 4p": 86, "Zn 3d": 6, "S 3p": 6, "the rest": 2}, "shares_of_the_lowest_empty_state_percent": {"Se 4p": 2, "S 3p": 1, "the rest": 97}}, "structure": {"cell": {"a": 4.011, "c": 19.619}, "sites": [["Mg", "3a", 0, 0, 0], ["Zn", "3a", 0, 0, 0.4923], ["Se", "3a", 0, 0, 0.8683], ["S", "3a", 0, 0, 0.3731]], "relaxed_in": "r²SCAN", "starting_structure": "a calculated one from the Alexandria database"}, "ground_state": {"method": "r²SCAN", "program": "our DFT code", "energy_above_hull_meV_per_atom": 26, "magnetic_order": "none"}, "notes_on_the_results": {"notes": ["The rest of the states lies in shells that aren't named, such as most elements' outer s, or in no orbital, as between the atoms. At the conduction-band bottom it is so large that the named shells are a poor description. Most metals' empty p shells aren't projected on, so their neighbours' counts and shares take in part of that weight."]}, "run_times": {"this_property": ["Our DFT code, r²SCAN single point with density of states (4 atoms, 8×8×8 k-mesh, 16×16×16 k-mesh for the density of states): 33 s on 4 vCPUs (AMD EPYC)."]}}